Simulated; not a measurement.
{"material": "amorphous Si₂₅Se₆₀Te₁₅", "nominal_atomic_percent": {"Se": 60.0, "Si": 25.0, "Te": 15.0}, "how_its_cells_were_made": "A learned potential (a NEP) cooled 6 melts of about 100 atoms (starting temperature 1200 K) at 0.7 K/ps, under 0.3 GPa, and another, PET-MAD, annealed them. VASP, in r²SCAN+rVV10 without spin, then relaxed each glass's atoms and volume at 0 K. The melts were cooled under a load, which was chosen to bring six trial glasses near their measured densities. So fast a quench leaves more disorder than a real glass has, and the composition may really crystallise or unmix.", "cell": "Number 5 of 6. One cell's values scatter about the glass's.", "atoms_in_the_cell": {"Se": 60, "Si": 25, "Te": 15}, "structure": {"method": "A learned potential's quench, last relaxed in r²SCAN+rVV10 by our DFT code.", "cubic_cell_side_angstrom": 14.713, "positions_angstrom": {"Se": [[13.96, 4.8, 6.7], [3.78, 3.68, 7.92], [8.81, 8.38, 13.21], [5.25, 12.44, 2.4], [7.15, 14.41, 11.14], [13.58, 12.98, 13.3], [3.26, 9.87, 0.18], [9.43, 5.31, 6.18], [7.86, 5.07, 12.69], [1.75, 3.88, 4.39], [8.1, 10.8, 10.6], [12.81, 14.25, 10.1], [8.94, 13.52, 2.01], [1.55, 12.87, 1.46], [6.83, 5.46, 8.97], [8.97, 3.33, 1.04], [13.12, 3.6, 14.42], [3.91, 0.12, 8.85], [0.37, 13.13, 4.81], [3.94, 11.91, 6.11], [5.93, 7.54, 0.28], [0.23, 6.77, 13.43], [14.21, 6.94, 3.59], [7.08, 13.14, 7.91], [8.37, 10.1, 1.54], [3.24, 1.37, 1.64], [5.26, 8.88, 3.47], [5.87, 4.7, 5.2], [7.34, 2.25, 8.11], [11.74, 11.54, 4.72], [1.4, 6.7, 9.8], [0.9, 1.55, 7.47], [8.35, 6.59, 2.9], [9.13, 0.15, 5.63], [13.94, 9.38, 6.94], [9.6, 12.32, 13.34], [6.64, 1.01, 14.58], [3.71, 0.62, 12.68], [2.25, 7.2, 5.77], [2.66, 6.68, 1.98], [1.23, 1.43, 0.42], [7.16, 8.01, 6.29], [7.52, 11.55, 4.91], [11.88, 7.23, 0.31], [12.61, 13.65, 1.79], [3.63, 7.17, 9.19], [6.53, 1.54, 3.29], [9.73, 7.82, 9.04], [11.56, 5.96, 11.78], [11.76, 9.7, 11.9], [4.42, 4.05, 14.53], [3.49, 0.96, 5.09], [13.82, 2.01, 4.0], [5.84, 12.18, 13.49], [12.1, 0.63, 4.89], [10.15, 2.17, 2.74], [14.17, 10.09, 0.87], [11.21, 11.53, 8.43], [1.9, 10.05, 3.73], [14.15, 13.2, 7.01]], "Si": [[12.89, 5.74, 13.62], [3.17, 1.57, 7.24], [6.01, 3.98, 7.38], [7.02, 8.32, 2.15], [4.51, 1.77, 14.49], [1.61, 7.81, 3.67], [8.35, 6.64, 7.7], [7.48, 11.88, 2.67], [0.63, 5.72, 5.16], [7.66, 12.43, 12.12], [4.8, 12.87, 8.0], [12.95, 13.36, 4.04], [7.14, 0.43, 6.75], [5.56, 12.7, 4.66], [9.61, 10.31, 12.26], [12.8, 11.35, 6.77], [4.19, 8.28, 1.53], [0.21, 2.91, 5.76], [1.58, 10.59, 1.53], [10.99, 7.82, 12.99], [5.66, 0.3, 4.99], [14.15, 12.38, 0.72], [8.6, 0.59, 3.43], [7.65, 6.16, 5.03], [5.77, 14.41, 12.96]], "Te": [[1.14, 10.27, 8.41], [10.31, 2.13, 13.87], [9.7, 9.82, 7.31], [1.49, 5.1, 11.92], [8.96, 3.03, 11.64], [1.03, 3.99, 0.14], [11.55, 2.73, 8.23], [13.49, 3.49, 10.16], [0.99, 12.23, 12.07], [3.95, 11.51, 9.98], [4.87, 8.92, 10.5], [10.55, 0.54, 9.45], [0.68, 9.65, 11.05], [5.38, 4.74, 12.27], [13.3, 1.34, 11.86]]}}, "density": {"method": "The volume that VASP's r²SCAN+rVV10 gave after the learned potential's quench.", "known_error": "It was about 4% under the measured density in 32 chalcogenide glasses and films.", "g_per_cm3": 3.83}, "thermal_conductivity": {"method": "Calculated by the harmonic theory of Allen and Feldman, in r²SCAN+rVV10 without spin, by our plane-wave PAW DFT code. That relaxed the cell's atoms again at its volume, to 0.003 eV/Å, and found its force constants by perturbation theory, at 300 eV and Γ. They were interpolated to 4×4×4 wavevectors, with the long-ranged forces of the Born charges. A mode's diffusivity sums its couplings to the others by the heat flux, and we gave that sum's delta function a Gaussian's standard deviation of 0.43 meV, which is four spacings of the lower half of the modes. The modes have Bose–Einstein statistics, and the structure is frozen at every temperature. Anharmonicity, the long free paths of sound waves, any electrons' heat and a film's interfaces are left out.", "known_error": "It usually reads low, and it failed its check on changes. For about 35 chalcogenide glasses and films at room temperature, it gave a median of about 0.75 of the measured value, and 0.6 to 1.15 for eight in ten. Most bulk selenides read about 0.7, as did Ge₂Sb₂Te₅, the best-measured film, while one laboratory's films and two Te-rich glasses mostly read high. It followed the changes among bulk Ge–Ga–Se glasses, but among like tellurides it did worse than assuming none. Other temperatures are unchecked, and many such glasses soften or crystallise below 600 K.", "at_300_k_w_per_m_k": 0.128, "along_x_y_and_z_at_300_k_w_per_m_k": [0.125, 0.166, 0.093], "by_temperature_w_per_m_k": {"100 K": 0.111, "150 K": 0.119, "200 K": 0.124, "250 K": 0.126, "300 K": 0.128, "400 K": 0.13, "500 K": 0.131, "600 K": 0.132}}, "dielectric_response": {"method": "Perturbation theory in r²SCAN+rVV10 by our DFT code, on one shifted k-point, with the ions' part from the harmonic modes at Γ. One soft mode can dominate that part in a cell.", "known_error": "These weren't checked against measurements, and defect levels in a quenched cell's gap can inflate them. In 99 chalcogenide cells the electronic constant was a median 6% above that of a method in VASP, and the static one 9%. In this cell, the program warned that the k-points may be too few for this response.", "electronic_dielectric_constant": 6.21, "static_dielectric_constant": 8.65, "mean_born_charges_e": {"Se": -1.02, "Si": 2.22, "Te": 0.36}}, "run_times": ["r²SCAN+rVV10 relaxation, perturbation theory with a field and Allen–Feldman sums in our DFT code (100 atoms): 964 s on 16 vCPUs (AMD EPYC)."]}